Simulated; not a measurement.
{"formula": "CsSnSe2S", "space_group": "P-1", "property": "lattice thermal conductivity", "of": {"temperature_K": 600}, "method": {"name": "the phonons' Boltzmann equation with three-phonon, four-phonon and isotope scattering, and wave-like tunnelling between branches, on forces from r²SCAN+rVV10", "program": "The DFT code, phono3py 4.13 and FourPhonon 1.3, with our own scripts for the force constants", "known_error": "In our tests near 300 K, some in PBEsol, crystals that were too anharmonic for this method or had imaginary modes came out at 0.3 to 4 times the measured value."}, "notes": ["Se and S are ordered here on sites with like surroundings, over which a real sample may mix them at random. The conductivity is the ordered model's. Scattering by disorder is left out, so the disordered alloy's may be several times lower, above all where it mixes unlike masses.", "An element's sites are numbered in the order in which the structure lists them.", "Wavevectors q are in the reciprocal axes of the conventional cell.", "The values leave out spin–orbit coupling.", "The remaining notes are on the crystal's structure and ground state.", "The gap in r²SCAN+rVV10 is typically 20 to 30% too narrow, by our tests."], "caution": "Some of these results are doubtful; see the notes after them.", "values": {"conductivity_W_per_m_K": null}, "structure": {"cell": {"a": 6.97, "b": 7.992, "c": 6.855, "alpha": 93.02, "beta": 108.53, "gamma": 115.47}, "sites": [["Cs", "2i", 0.2463, 0.3862, 0.1754], ["Sn", "2i", 0.2204, 0.9304, 0.5158], ["Se", "2i", 0.1838, 0.6141, 0.6274], ["Se", "2i", 0.3376, 0.9476, 0.1992], ["S", "2i", 0.215, 0.2054, 0.6781]], "relaxed_in": "r²SCAN+rVV10", "starting_structure": "a calculated one, made by putting other elements into a structure from the Materials Project or the Crystallography Open Database and relaxing it with the learned potential PET-OMat"}, "ground_state": {"method": "r²SCAN+rVV10", "program": "dft", "energy_above_hull_meV_per_atom": 0, "magnetic_order": "none"}, "notes_on_the_results": {"notes": ["The conductivity isn't settled, since at 600 K the calculated widths of its phonons are on average 8.3% of their frequencies, and we trust this perturbation theory only up to 8%. Without four-phonon scattering, whose calculated rates are unsure once they are so high, the mean width would be 5.1%. The fitted force constants give no imaginary phonon.", "The solution itself came to 0.47 W/(m K), as a mean over directions. That and the figures below may be far off, and count as no values. In our tests, crystals that were too anharmonic mostly came out at 0.4 to 0.9 times their measured conductivities, but CuI at 4 times. The force constants were fitted to the forces in 142 randomly displaced supercells, with Born charges found by perturbation theory with r²SCAN.", "By direction, the solution came to 0.68 W/(m K) along a, 0.49 along b and 0.29 along c, and its principal values are 0.24, 0.48 and 0.68. The lowest lies 20° from c.", "The heat capacity is 1.28 MJ/(m³ K). In displacements as large as classical thermal motion's, the cubic forces are 28% of the harmonic ones. The strongest bonds set that figure, which says little of a loosely held atom. Over all the modes, most of which carry little heat, the phonons' widths are on average 8.3% of their frequencies, and would be 5.1% without four-phonon scattering. Four-phonon collisions make 26% of the scattering of those that carry the heat.", "Half of the heat is carried by phonons below 24 cm⁻¹, and nine tenths below 119, in a spectrum that reaches 352 and whose widest gap runs from 277 to 326. Half is carried by free paths of over 7.5 nm, in modes that hold 0.81% of the heat capacity. Half is carried by phonons that are faster than 1.6 km/s, and half by those that live longer than 4.8 ps. These medians follow whichever modes still carry the heat, so more scattering can raise them. Those figures are of the mean over directions. In the worst one, half of the heat is carried by modes that hold 0.36% of the heat capacity, and the carriers' velocities have a median component that way of 0.86 km/s, and their lifetimes a median of 6.2 ps. In the best, those are 0.70%, 1.3 km/s and 4.0 ps.", "By frequency, in steps of 25 cm⁻¹ from zero, the shares of the heat are 54, 23, 9, 3, 1, 2, 1, 1 and 1%, with 4% above 225. By branch, counted from the lowest at each wavevector, the first 6 carry 24, 24, 23, 2, 2 and 2%, and the other 24 together 21%.", "These are the 8 modes with the largest shares of the heat on this mesh of 891 wavevectors, each with its number of equivalent wavevectors, its frequency, speed and lifetime, and their joint share: branch 3 at q = (1/9, 0, −1/11), ×2, 21 cm⁻¹, 3.4 km/s, 12 ps, 2.3%; branch 3 at q = (0, 1/9, 0), ×2, 17 cm⁻¹, 3.1 km/s, 15 ps, 2.3%; branch 1 at q = (0, 0, 1/11), ×2, 5 cm⁻¹, 1.6 km/s, 56 ps, 2.0%; branch 3 at q = (1/9, −1/9, 0), ×2, 23 cm⁻¹, 3.6 km/s, 7.5 ps, 1.7%; branch 3 at q = (1/9, 0, 0), ×2, 23 cm⁻¹, 3.5 km/s, 8.4 ps, 1.7%; branch 3 at q = (0, 0, 1/11), ×2, 11 cm⁻¹, 2.5 km/s, 18 ps, 1.6%; branch 2 at q = (1/9, 0, 0), ×2, 12 cm⁻¹, 2.1 km/s, 20 ps, 1.4%; branch 3 at q = (−1/9, 1/9, 1/11), ×2, 24 cm⁻¹, 3.4 km/s, 7.9 ps, 1.4%. The modes nearest Γ also stand for the longer waves that the mesh misses, so their shares, and those of the lowest frequencies, depend on the mesh. The four-phonon rates are sampled at random, so the lifetime and share of a mode that is scattered mostly that way can be far off.", "It would be 28% higher without four-phonon scattering, the same with one isotope of each element, and the same by relaxation times, which treat every collision as resisting the flow. Tunnelling between modes gives 30% of it, or 0.14 W/(m K), which is left out of the shares of the heat above. Our own correction for the longest sound waves, which phono3py's mesh samples poorly, gives 10% of the conductivity. In grains of 100 nm, whose walls scatter every phonon, it is 0.42 W/(m K), or 89% as much. That includes 0.14 W/(m K) of tunnelling, which was calculated again with the walls' scattering added to the modes' widths. Of the heat in those grains, tunnelling aside, half is carried below 26 cm⁻¹ and nine tenths below 131, and the lowest three branches carry 67%. With tunnelling, the conductivity within such a grain is 0.62 W/(m K) along a, 0.44 along b and 0.26 along c. Tunnelling isn't calculated again for the mean values without four-phonon scattering and with one isotope of each element, but is held at 0.14 W/(m K).", "By the fitted force constants, the lowest optical mode at Γ is 41 cm⁻¹, moving the atoms mostly along b, with 85% of its kinetic energy on Cs and 14% on Se; and the lowest mode of the waves that double the cell, at q = (0, 0, 1/2), is 18 cm⁻¹, moving the atoms mostly along b, with 39% of its kinetic energy on Se (21% on Se2 and 18% on Se1), 28% on Cs and 27% on Sn. Under 40 cm⁻¹ the fit can be off by tens of cm⁻¹, and can hide a weak instability. A mode can be low because its atoms are heavy, so these shares needn't show which atom is held most loosely.", "At 600 K its phonons are strongly damped. Heat then also shifts their frequencies, which is left out, and can change the value by a third or more.", "A separate calculation of its harmonic spectrum, by frozen waves, found no imaginary mode at its own wavevectors."]}, "run_times": {"this_property": ["Drawing of randomly displaced supercells: 2 s on 4 vCPUs (Intel Xeon).", "r²SCAN+rVV10 single point, 124 runs: from 7 s (30 atoms, 2×2×2 k-mesh) to 52 s (50 atoms, 4 k-points) on 16 vCPUs (Intel Xeon), summing to 34 min.", "r²SCAN+rVV10 single point, 22 runs (30 atoms): from 20 s (4 k-points) to 37 s (6 k-points) on 4 vCPUs (Intel Xeon), summing to 11 min.", "r²SCAN DFPT permittivity and Born charges with their ground state (10 atoms, 48 k-points, further k-points of its own for the field's response): 40 s on 16 vCPUs (Intel Xeon).", "phono3py and FourPhonon, phonon Boltzmann transport with three-phonon scattering and randomly sampled four-phonon processes, after a fit of force constants to given forces (10 atoms, 891 three-phonon q-points): 7.6 min on 16 vCPUs (AMD EPYC).", "Together these used 12 vCPU-hours."]}}